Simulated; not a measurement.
{"formula": "AgPdIrO6", "space_group": "P-31c", "property": "magnetocrystalline anisotropy and orbital moments", "method": {"name": "r²SCAN with spin–orbit coupling, by second variation with a local stand-in for r²SCAN's exchange–correlation kernel in the spins' response", "program": "dft", "known_error": "On 20 ferromagnetic metals in our tests, given their measured structures and orders, it had the measured easy direction for 15 and the anisotropy constant within a factor of two for 10, but another order can reverse its sign."}, "notes": ["These values belong to the calculated collinear order, which may well not be the real one, and another order would have others.", "The finest k-mesh has 1,568 points, with 123 empty bands and a smearing of 0.1 eV.", "The remaining notes are on the crystal's structure and ground state.", "Without a U, r²SCAN can turn an insulating oxide or halide with moments into a metal.", "The magnetic orders were compared without spin–orbit coupling, which is strong on Ir, and can change which is lowest.", "r²SCAN can give a metal moments that are too large, or that the real one lacks, and can choose the wrong order."], "caution": "The crystal's structure or ground state is in some doubt; see the notes after the results.", "values": {"anisotropy_constant_MJ_per_m3": null}, "structure": {"cell": {"a": 5.172, "c": 9.217}, "sites": [["Ag", "2b", 0, 0, 0], ["Pd", "2c", "1/3", "2/3", 0.25], ["Ir", "2d", "2/3", "1/3", 0.25], ["O", "12i", 0.01, 0.3733, 0.6348]], "relaxed_in": "r²SCAN", "starting_structure": "a calculated one from the Alexandria database"}, "ground_state": {"method": "r²SCAN", "program": "dft", "energy_above_hull_meV_per_atom": 72, "magnetic_order": "ferromagnetic", "kind_of_order_is_decided_in_this_method": false}, "notes_on_the_results": {"notes": ["None of the figures below is given as a value, since it is an oxide or a halide that comes out as a metal, which is often false and then spoils the anisotropy.", "Spin–orbit coupling is added to the collinear state by second variation. In r²SCAN the spin moments within atomic spheres are Ag −0.06, Pd 0.04, Ir 0.72, O 0.13 μB. The net spin moment gives μ₀M = 0.21 T.", "The easy axis comes out as c. Spins at right angles to it, along [1 −1 0], cost 19.08 meV per magnetic atom more, so K = 28.63 MJ/m³, to within about 1.10 from the k-points and their smearing.", "Orbital moments within atomic spheres, in second variation, with the spins along c and then along [1 −1 0], and positive where parallel to the atom's spin: Ag 0.012 and −0.004; Pd 0.011 and 0.006; Ir −0.019 and −0.005; O 0.005 and 0.004 μB.", "The remaining notes are on the crystal's structure and ground state.", "The magnetic order is undecided, since the lowest states are too close to rank with confidence."]}, "run_times": {"this_property": ["r²SCAN single point with force-theorem magnetic anisotropy, 2 runs (18 atoms, 196 k-points, spin-polarised): 64 s and 68 s (1,568-point k-mesh for the non-self-consistent bands) on 16 vCPUs.", "pymatgen, Ewald sums of magnetic dipoles: 2 s on 4 vCPUs (AMD EPYC).", "Together these used 35 vCPU-minutes."]}}